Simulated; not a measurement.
{"formula": "BaSb3", "space_group": "C2/m", "property": "Seebeck coefficient against doping and temperature", "of": {"carriers": "electrons"}, "method": {"name": "Boltzmann equation at a constant relaxation time, on HSE06's bands with spin–orbit coupling, as our own script fitted them to its levels and r²SCAN's", "program": "The DFT code and BoltzTraP2 26.3.1", "known_error": "In our tests on five undoped semimetals at 300 K, it had the wrong sign in two, and missed the measured coefficients by 8 to 79 μV/K, while it gave another, Fe₂VAl, a false gap of about 1 eV. In later tests with the DFT code on ScAs and WSi₂, whose bands overlap by over 1 eV, it had the right signs, and missed their small coefficients by up to 7 μV/K. Our only test on a doped crystal whose bands overlap by over 0.1 eV in r²SCAN was Cu₃SbSe₄, which is really a semiconductor, and there it missed measured coefficients by up to 370 μV/K."}, "notes": ["BoltzTraP2 interpolated the bands from 786 k-points that symmetry leaves distinct, and misses further points near the edges by about 3 meV.", "Each mass is that of one parabolic band with as many electrons and the same conductivity or Seebeck coefficient. Those are of the electrons alone, and count the undoped crystal's own among them.", "The values without an axis are for grains of all orientations side by side. In so low a symmetry the axes are the conductivity's principal ones, which are found anew at each doping and temperature.", "While one sign of carrier conducts, the coefficient depends on how the relaxation time changes with energy, and not on its length. The second set of values has scattering in proportion to the density of states, which in doped crystals missed measurements by more, nearly always falling short, and sometimes had the wrong sign. Among undoped semimetals it had the measured sign in CoSi, NbP, NbAs, TaAs and ScAs, but on r²SCAN's bands not in Fe₂VAl.", "Doping only moves the Fermi level in the static crystal's bands, which is crude at 10²¹ per cm³. Phonon drag and polarons are left out, and whether the crystal can be so doped or so heated isn't calculated."], "caution": "Some of these results are doubtful; see the notes after them.", "values": {"net_doping_per_cm3": [1e+18, 1e+19, 1e+20, 1e+21], "seebeck_coefficient_microvolt_per_K": {"300 K": [6, 6, 3, -33], "600 K": [4, 3, -3, -54], "900 K": [-5, -6, -13, -66]}, "seebeck_coefficient_with_scattering_by_density_of_states_microvolt_per_K": {"300 K": [20, 21, 32, -18], "600 K": [30, 31, 36, -19], "900 K": [32, 32, 34, -9]}, "seebeck_coefficient_by_axis_microvolt_per_K": {"best conducting": {"300 K": [9, 9, 9, -31], "600 K": [14, 13, 10, -48], "900 K": [12, 11, 6, -55]}, "second": {"300 K": [2, 2, -3, -37], "600 K": [-6, -7, -16, -67], "900 K": [-19, -20, -34, -89]}, "third": {"300 K": [1, 0, -13, -23], "600 K": [-28, -29, -38, -35], "900 K": [-55, -55, -55, -37]}}, "conductivity_over_relaxation_time_1e18_per_ohm_m_s": {"300 K": [43, 43, 42, 68], "600 K": [44, 44, 44, 70], "900 K": [47, 47, 48, 72]}, "conductivity_over_relaxation_time_by_axis_1e18_per_ohm_m_s": {"best conducting": {"300 K": [79, 79, 76, 94], "600 K": [81, 81, 79, 99], "900 K": [86, 85, 84, 100]}, "second": {"300 K": [36, 36, 36, 85], "600 K": [38, 38, 38, 84], "900 K": [40, 40, 41, 85]}, "third": {"300 K": [13, 13, 13, 25], "600 K": [15, 15, 15, 26], "900 K": [17, 17, 18, 27]}}, "undoped_seebeck_coefficient_microvolt_per_K": {"300 K": 6, "600 K": 4, "900 K": -5}, "undoped_seebeck_coefficient_with_scattering_by_density_of_states_microvolt_per_K": {"300 K": 20, "600 K": 30, "900 K": 32}, "undoped_seebeck_coefficient_by_axis_microvolt_per_K": {"best conducting": {"300 K": 9, "600 K": 14, "900 K": 12}, "second": {"300 K": 2, "600 K": -6, "900 K": -19}, "third": {"300 K": 1, "600 K": -28, "900 K": -55}}, "undoped_conductivity_over_relaxation_time_1e18_per_ohm_m_s": {"300 K": 43, "600 K": 44, "900 K": 47}, "undoped_conductivity_over_relaxation_time_by_axis_1e18_per_ohm_m_s": {"best conducting": {"300 K": 79, "600 K": 81, "900 K": 86}, "second": {"300 K": 36, "600 K": 38, "900 K": 40}, "third": {"300 K": 13, "600 K": 15, "900 K": 17}}, "undoped_carriers_of_each_sign_per_cm3": {"300 K": 2.1e+20, "600 K": 2.3e+20, "900 K": 2.6e+20}, "fermi_level_above_the_conduction_band_bottom_eV": {"300 K": [0.35, 0.35, 0.39, 0.59], "600 K": [0.34, 0.34, 0.38, 0.59], "900 K": [0.33, 0.33, 0.36, 0.57]}, "conductivity_mass_in_electron_masses": {"300 K": [0.31, 0.31, 0.33, 0.42], "600 K": [0.33, 0.33, 0.34, 0.42], "900 K": [0.35, 0.35, 0.36, 0.43]}, "seebeck_mass_in_electron_masses": {"300 K": [0.4, 0.4, 0.5, 1.1], "600 K": [0.51, 0.51, 0.59, 1.1], "900 K": [0.61, 0.62, 0.67, 1.0]}, "highest_power_factor_over_relaxation_time_1e10_W_per_m_K2_s": {"300 K": 7.3, "600 K": 20, "900 K": 32}, "doping_at_that_power_factor_per_cm3": {"300 K": 1e+21, "600 K": 1e+21, "900 K": 1e+21}, "seebeck_coefficient_at_that_power_factor_microvolt_per_K": {"300 K": -33, "600 K": -54, "900 K": -66}, "overlap_of_these_bands_eV": 0.54}, "structure": {"cell": {"a": 10.831, "b": 8.559, "c": 6.502, "beta": 112.53}, "sites": [["Ba", "4i", 0.1636, 0, 0.323], ["Sb", "4i", 0.4877, 0, 0.7733], ["Sb", "8j", 0.1381, 0.2216, 0.7984]], "relaxed_in": "r²SCAN+rVV10", "starting_structure": "a calculated one from the Materials Project"}, "ground_state": {"method": "r²SCAN+rVV10", "program": "dft", "energy_above_hull_meV_per_atom": 0, "magnetic_order": "none"}, "notes_on_the_results": {"notes": ["The bands are r²SCAN's, corrected by a fit to HSE06's own levels at 50 k-points. Near the edges the fit misses a point that is left out of it by about 6 meV, on average.", "The bands have an overlap of 0.54 eV, against an overlap of 0.61 eV in r²SCAN with spin–orbit coupling. A narrow gap or an overlap can change much with the method, and these results with it. HSE06 was made self-consistent on a thin k-mesh, which can widen a narrow gap by about 0.05 eV.", "Within 0.3 eV of their bottom, the conduction bands have minima at the zone-boundary point k = (1, 0, 0) (one valley). Here k is in the reciprocal axes of the conventional cell. Valleys with a barrier of under 15 meV between them count as one.", "If the real crystal has a gap, even HSE06 may leave it too narrow or closed, since the structure was relaxed without one, which can move the bonds that set it.", "The undoped crystal's own electrons and holes change the coefficient by 10 μV/K or more up to 10²⁰ per cm³ at 300 K, up to 10²⁰ at 600 K and up to 10²¹ at 900 K, and the second set's often at heavier doping and lower temperature too. Those values, of which some even have their sign reversed, hang on the overlap, and on giving electrons and holes the same relaxation time.", "The undoped values hang on the overlap, and the coefficient above all on the assumption that electrons and holes have the same relaxation time. At 900 K the two sets disagree even in its sign, so the bands alone don't settle it.", "The highest power factor is sought among the dopings of 10¹⁷ to 10²¹ per cm³ that give the coefficient the carriers' own sign, and leave the Fermi level within 0.5 eV of the overlap. At 300, 600 and 900 K it is still rising at one of those limits. At 300, 600 and 900 K its coefficient is under 100 μV/K in size, so the carriers' own conduction of heat would leave a poor thermoelectric."]}, "run_times": {"this_property": ["r²SCAN single point (8 atoms, 36 k-points): 7 s on 4 vCPUs (AMD EPYC).", "r²SCAN single point (8 atoms, 336 k-points): 10 s on 16 vCPUs (AMD EPYC).", "r²SCAN single point with band energies, 2 runs (8 atoms, 175 k-points): 10 s (bands at 38 k-points) and 17 s (bands at 258 k-points) on 16 vCPUs (AMD EPYC).", "r²SCAN single point with band energies (8 atoms, 175 k-points, bands at 30 k-points): 28 s on 4 vCPUs (AMD EPYC).", "r²SCAN+SOC single point with band energies, 12 runs (8 atoms, 196 k-points): from 19 s (bands at 8 k-points) to 67 s (bands at 121 k-points) on 16 vCPUs (AMD EPYC), summing to 8.9 min.", "Gaussian-process model of a hybrid's correction to the bands, 4 runs: 1 s each on 4 vCPUs (Intel Xeon), summing to 4 s.", "HSE06+SOC single point with band energies, 3 runs (8 atoms, 18 k-points, light settings): from 10 min (bands at 12 k-points) to 13 min (bands at 18 k-points) on 16 vCPUs (AMD EPYC), summing to 34 min.", "BoltzTraP2, band interpolation and Boltzmann transport (8 atoms, 7 bands, 786 irreducible k-points): 30 s on 4 vCPUs (Intel Xeon).", "BoltzTraP2, band interpolation and search for valleys (8 atoms, 7 bands, 786 irreducible k-points): 27 s on 4 vCPUs (Intel Xeon).", "Together these used 12 vCPU-hours."]}}